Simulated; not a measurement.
{"formula": "Sn2SiSe4", "space_group": "P2_1/m", "property": "refractive index and optical absorption", "method": {"name": "r²SCAN+rVV10 by independent particles, moved to HSE06's gap, without excitons, local fields, phonons or spin–orbit coupling", "program": "dft", "known_error": "In our tests on 54 crystals with direct gaps over 1.2 eV, it missed the refractive index measured below the gap by 3% on average, while Abbe numbers were about a quarter too high, and absorption near the edge was often only half the measured."}, "notes": ["Local fields would lower the index and the absorption most for light polarised perpendicular to its chains.", "The onsets share the error of HSE06's gap. In our tests on 150 semiconductors to which it gave 1 to 4 eV, HSE06 missed the measured gap by 0.3 eV on average, and was up to about 1 eV too narrow in ionic ones.", "Coordinates of k are in the reciprocal axes of the conventional cell."], "caution": "Some of these results are doubtful; see the notes after them.", "values": {"refractive_index_at_long_wavelengths": 3.12, "electronic_permittivity": 9.75, "refractive_index_at_589_nm": 3.83, "refractive_index_at_589_nm_by_polarisation": {"nearly perpendicular to the bc plane": 3.55, "at 4° from c": 3.78, "along b": 4.14}, "birefringence_at_long_wavelengths": 0.166, "birefringence_at_589_nm": 0.595, "abbe_number": null, "onset_of_direct_absorption_at_1_per_μm_eV": 1.98, "onset_above_band_gap_eV": 0.65, "onset_of_direct_absorption_at_10_per_μm_eV": 2.34, "direct_absorption_at_589_nm_per_μm": 2.7, "efficiency_of_an_ideal_solar_cell_0.5_μm_thick_by_direct_absorption_percent": 15.0}, "structure": {"cell": {"a": 6.848, "b": 6.784, "c": 8.562, "beta": 107.53}, "sites": [["Sn", "2e", 0.2137, 0.25, 0.4345], ["Sn", "2e", 0.2822, 0.25, 0.9388], ["Si", "2e", 0.6984, 0.25, 0.2866], ["Se", "2e", 0.8733, 0.25, 0.5577], ["Se", "2e", 0.9237, 0.25, 0.139], ["Se", "4f", 0.4752, 0.5049, 0.2152]], "relaxed_in": "r²SCAN+rVV10", "starting_structure": "a calculated one from the Alexandria database"}, "ground_state": {"method": "r²SCAN+rVV10", "program": "dft", "energy_above_hull_meV_per_atom": 43, "magnetic_order": "none"}, "notes_on_the_results": {"notes": ["Every transition is moved up by 0.33 eV, which makes the least direct gap 1.62 eV, as in HSE06. The band gap in HSE06 is 1.33 eV, and without phonons nothing is absorbed between the two.", "The transition across r²SCAN+rVV10's least direct gap, at a point near k = (0.23, 0, −0.25), is weak: its Kane energy 2|p|²/m is 0.03 eV, as a mean over polarisations. The first transition at that point whose mean Kane energy is 1 eV or more lies 1.82 eV higher.", "Direct absorption that is under 1 per μm, but can still matter in a thick piece, begins at the least direct gap of 1.62 eV.", "Some polarisation reaches 1 per μm at 1.93 eV, and at 2.23 eV all of them do, a spread of 0.30 eV. The first polarisation lies at 31° from c and the last at 39° from a, 80° apart.", "Up to 9 eV, the mean ε₂, smoothed by 0.1 eV, has a peak of 15 at 3.7 eV.", "Light of 589 nm lies above the direct gap, so the index there is the real part of a complex one, which we haven't tested and which can change fast with the wavelength. The mean index rises by 0.4592 from 656 to 486 nm, for an Abbe number of 6.2, which doesn't count, since the crystal absorbs at or near those wavelengths.", "Sunlight (AM1.5G) offers 35.3 mA/cm² above the band gap of 1.33 eV, of which a film 500 nm thick on a mirror, with no reflection at its front, absorbs 16.2 by direct transitions. With only the radiative loss of a perfect absorber with that gap, a film's efficiency would be 15.0%.", "The remaining notes are on the crystal's structure and ground state.", "Another structure of this formula, one built by analogy with a form of Pb₂SiSe₄, in space group P2_1/c, lies 39 meV per atom below the crystal.", "At its size, the gap in r²SCAN+rVV10 is typically 20 to 40% too narrow, by our tests, and can be under half the real one."]}, "run_times": {"this_property": ["HSE06 single point with band energies (14 atoms, 40 k-points, bands at 8 k-points): 54 s on 16 vCPUs (AMD EPYC).", "r²SCAN+rVV10 single point with independent-particle optics (14 atoms, 48 k-points, 164 bands, k·p interpolation between the k-points): 94 s on 4 vCPUs (AMD EPYC).", "r²SCAN+rVV10 single point with independent-particle optics (14 atoms, 48 k-points, 1 k-point for the optics, 22 empty bands): 42 s on 4 vCPUs (AMD EPYC).", "Together these used 23 vCPU-minutes."]}}